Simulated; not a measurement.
{"material": "amorphous SiO₂/largely crystalline HfO₂ with an oxide layer of 75% Nb and 25% Ga", "family": "dipole layers between amorphous silica and largely crystalline hafnia", "design": {"dopant": "Ga", "codopant": "Nb", "share": 75}, "added_cations_1e14_per_cm2": {"Ga": 1.81, "Nb": 5.44}, "method": "Learned potentials made this structure. NEP89 quenched the two films, and PET-MAD relaxed them, and then, with every mass set to 25 u, melted the middle of the stack at 5000 K, held it at 3200 K for 4.5 ps, cooled it to 1400 K in 9 ps and then to 100 K, and relaxed it. r²SCAN at 500 eV (PAW, Γ point, dipole correction) then relaxed it for up to 12 steps, towards 0.12 eV/Å. Atoms tagged 0 stayed where the potentials put them, and those tagged 2 moved as one body. The undoped stacks' and crystalline oxides' values were calculated beforehand in the DFT code, with the same PAW files. A threshold shift is the vacuum step of a blank, which is the same stack with a layer of HfO₂, less this stack's.", "check_against_measurements": "This method missed its check: for six elements, differences between mean shifts were 0.32 V off, where 0.25 was allowed and predicting no change gives 0.44. That supports a large change's direction, and not its size. The other quantities are unchecked. No measured shift was compared for Ga. No measured shift was compared for Nb.", "limits": "There is no silicon channel, gate metal or fixed charge, and the layer was put at the interface by hand. The potentials have no explicit long-range electrostatics. PET-MAD's energies favour large dipoles more than r²SCAN's do, so it probably exaggerates differences between layers. The slab's free faces can set its gap. The melt's height is fixed by an assumed volume for each oxide, which the added thickness mostly repeats.", "note": "This is one small glass. Its step scatters from glass to glass by 0.6 to 1.2 V, depending on the layer, so only the mean of many is a prediction. A state's shares are as the DFT code divides it among the atoms, and another division would give other shares.", "zero_of_the_shifts": "The blank only adds HfO₂ to HfO₂, which should shift nothing, yet its vacuum step lies 0.26 ± 0.05 V from that of the stack with no layer, for an unknown cause. So the zero of these shifts is unsure by about that much, and those from the blank were mostly more negative than the measured ones. This layer's mean shift is negative from the blank and positive from the stack with no layer, so the calculation doesn't show which way it moves a threshold.", "threshold_shift_of_all_cells_V": {"mean": -0.053, "standard_error": 0.064, "cells": 125, "mean_from_the_stack_with_no_layer": 0.201}, "r2SCAN": {"vacuum_step_hafnia_less_silica_eV": -1.216, "slab_gap_eV": 2.744, "highest_filled_state_shares": {"O": 0.94, "Si": 0.0, "Hf": 0.06, "Nb": 0.0, "Ga": 0.0}, "lowest_empty_state_shares": {"O": 0.31, "Si": 0.0, "Hf": 0.05, "Nb": 0.65, "Ga": 0.0}, "threshold_shift_V": 0.762, "largest_force_left_eV_per_angstrom": 0.094, "dopants": {"Ga": {"effective_coordination_number": 4.3, "oxygen_bond_angstrom": 1.851, "share_of_its_oxygens_on_Si": 0.56, "share_of_its_oxygens_on_Hf": 0.33}, "Nb": {"effective_coordination_number": 4.69, "oxygen_bond_angstrom": 1.929, "share_of_its_oxygens_on_Si": 0.25, "share_of_its_oxygens_on_Hf": 0.71}}, "Si_O_Si_bridges": 41, "oxygens_on_one_Si": 14, "O_O_bonds": 0}, "structure_from_the_learned_potentials": {"cell_angstrom": [10.5, 10.5, 30.0], "elements": "O O Si Si Si O O O Si O O Si O O Si O Si O Si Si O O O O O Si O Si O O O O Si O Si Si O O Si O O O O Si O O O O O O Si O O Si O O O O O O Si O Si O Si Si O O O Si Si O O O O O O O Hf O O Hf O Hf O Hf Hf O Hf O Hf Hf O O Hf O O O Hf O O O O O O Hf O O Hf O O Hf O O Hf O Hf O Hf O Hf Hf Hf O Hf O Hf O O O Hf O O O O O O O O O Hf O O Hf Nb O O O O Nb O O O O O Nb Ga O O Nb Ga Nb Nb O O O O O O O", "tags": "11100011100110011011101000011110000000100010011110101111001111101011100022111121112122111221121122212221122111211111211112212211121212112211111211111111111111111111111111", "positions_angstrom": [[5.449, 9.208, 11.113], [9.42, 0.051, 11.281], [0.308, 6.154, 11.393], [5.177, 0.056, 7.081], [10.236, 8.836, 7.467], [8.065, 0.122, 8.78], [2.508, 3.792, 13.157], [3.616, 0.361, 10.364], [5.964, 9.293, 12.655], [1.141, 4.42, 7.86], [4.697, 5.555, 5.9], [2.047, 2.412, 12.393], [6.459, 2.661, 15.954], [2.021, 5.082, 5.495], [1.091, 3.98, 6.294], [1.04, 6.914, 12.682], [3.792, 0.363, 14.031], [6.965, 6.523, 7.043], [8.94, 9.835, 9.886], [4.63, 4.078, 9.456], [1.05, 6.107, 9.92], [5.476, 10.496, 8.644], [7.918, 6.433, 9.412], [4.266, 1.364, 6.682], [8.49, 2.088, 7.051], [3.159, 6.142, 6.026], [2.283, 10.496, 5.71], [5.214, 0.059, 10.232], [10.428, 4.667, 11.989], [2.062, 2.379, 10.754], [5.445, 4.045, 10.823], [9.384, 10.019, 6.671], [2.674, 8.983, 6.224], [4.204, 9.258, 6.801], [2.622, 1.268, 6.694], [8.585, 3.684, 6.707], [8.774, 4.814, 7.888], [2.877, 6.382, 7.613], [2.922, 1.595, 9.602], [6.706, 0.15, 6.474], [2.934, 7.616, 5.342], [1.292, 8.655, 7.055], [10.084, 9.072, 13.436], [8.154, 0.487, 7.202], [1.854, 2.555, 6.115], [7.908, 8.723, 10.39], [3.253, 4.921, 9.621], [2.883, 1.18, 12.981], [6.187, 1.153, 10.866], [9.471, 7.399, 7.274], [5.222, 2.643, 14.856], [7.084, 4.106, 6.116], [6.608, 6.687, 11.554], [9.02, 10.143, 12.824], [5.576, 7.974, 13.491], [5.191, 0.015, 13.329], [10.009, 3.853, 5.861], [5.543, 4.683, 8.264], [1.268, 7.875, 15.199], [9.369, 6.905, 11.453], [7.915, 7.178, 10.791], [5.906, 2.703, 13.449], [0.259, 7.679, 13.935], [2.164, 1.002, 8.254], [5.844, 6.456, 12.977], [2.068, 5.464, 8.676], [0.492, 2.141, 12.792], [4.07, 2.601, 9.055], [7.557, 9.49, 12.877], [8.352, 6.4, 7.906], [6.032, 5.204, 6.79], [10.206, 9.215, 9.047], [9.382, 3.281, 23.013], [1.876, 10.141, 22.395], [7.313, 8.93, 20.804], [2.083, 3.219, 18.792], [4.465, 7.158, 19.311], [1.301, 6.012, 18.754], [3.319, 8.542, 22.843], [6.937, 5.605, 13.796], [4.142, 6.691, 15.591], [8.702, 8.783, 19.023], [9.961, 8.625, 24.658], [5.983, 3.547, 21.926], [1.907, 1.546, 24.32], [3.088, 1.505, 22.657], [5.926, 10.189, 17.556], [5.102, 5.619, 21.768], [8.081, 5.607, 15.393], [4.136, 3.323, 22.809], [8.693, 1.362, 22.809], [0.743, 10.384, 20.611], [7.392, 3.137, 18.636], [6.817, 4.698, 23.554], [6.089, 10.39, 21.723], [4.875, 1.531, 21.117], [9.773, 6.975, 22.772], [7.219, 7.688, 24.585], [5.944, 6.562, 23.633], [7.583, 0.012, 18.493], [9.887, 10.116, 22.518], [1.512, 3.497, 22.52], [1.988, 8.593, 24.473], [6.817, 2.155, 22.988], [7.018, 7.325, 15.999], [0.633, 6.868, 24.233], [1.73, 6.757, 22.535], [10.175, 1.664, 21.04], [8.511, 4.892, 19.15], [2.426, 5.084, 20.81], [1.899, 4.972, 24.543], [3.78, 1.454, 19.457], [6.453, 5.591, 18.82], [5.023, 1.586, 17.857], [8.708, 1.585, 19.242], [7.655, 4.386, 21.037], [8.726, 5.185, 22.774], [9.864, 3.326, 19.13], [0.784, 3.31, 20.549], [4.506, 3.567, 19.566], [0.8, 6.748, 20.692], [3.03, 5.118, 22.834], [0.519, 3.33, 24.214], [7.658, 1.116, 20.871], [8.389, 8.484, 23.18], [9.903, 1.365, 24.501], [6.373, 7.054, 20.417], [10.187, 5.08, 20.986], [4.561, 8.738, 17.079], [7.386, 10.278, 23.177], [5.715, 3.652, 17.8], [9.923, 5.156, 24.554], [2.22, 8.042, 17.542], [5.403, 8.333, 22.396], [7.453, 6.812, 22.213], [2.306, 10.398, 19.18], [3.949, 6.708, 23.895], [4.314, 10.466, 23.081], [7.002, 0.088, 15.85], [6.654, 8.169, 18.379], [0.422, 6.732, 16.818], [4.776, 10.018, 19.444], [8.803, 3.633, 14.615], [0.695, 10.215, 24.107], [8.049, 1.561, 15.477], [4.365, 5.779, 13.033], [4.157, 5.179, 17.604], [3.045, 9.646, 14.677], [8.152, 2.987, 11.745], [3.201, 5.106, 14.45], [10.441, 8.484, 20.382], [9.266, 5.445, 17.202], [9.772, 8.12, 17.514], [9.716, 6.696, 14.77], [9.962, 0.014, 19.083], [2.986, 4.825, 18.963], [6.297, 2.729, 11.677], [1.752, 5.361, 15.556], [4.296, 3.889, 15.354], [9.507, 3.281, 12.874], [3.111, 8.229, 15.761], [3.318, 8.649, 18.956], [5.712, 6.814, 17.151], [8.463, 6.822, 19.756], [2.202, 1.717, 20.85], [9.053, 1.667, 16.905], [6.436, 5.051, 16.49], [4.26, 1.397, 15.203], [8.916, 1.002, 13.781], [2.605, 8.221, 20.739]]}, "structure_after_r2SCAN": {"cell_angstrom": [10.5, 10.5, 30.0], "elements": "O O Si Si Si O O O Si O O Si O O Si O Si O Si Si O O O O O Si O Si O O O O Si O Si Si O O Si O O O O Si O O O O O O Si O O Si O O O O O O Si O Si O Si Si O O O Si Si O O O O O O O Hf O O Hf O Hf O Hf Hf O Hf O Hf Hf O O Hf O O O Hf O O O O O O Hf O O Hf O O Hf O O Hf O Hf O Hf O Hf Hf Hf O Hf O Hf O O O Hf O O O O O O O O O Hf O O Hf Nb O O O O Nb O O O O O Nb Ga O O Nb Ga Nb Nb O O O O O O O", "tags": "11100011100110011011101000011110000000100010011110101111001111101011100022111121112122111221121122212221122111211111211112212211121212112211111211111111111111111111111111", "positions_angstrom": [[5.49, 9.221, 11.102], [9.468, 0.094, 11.231], [0.344, 6.207, 11.346], [5.177, 0.056, 7.081], [10.236, 8.836, 7.467], [8.065, 0.122, 8.78], [2.594, 3.84, 13.127], [3.636, 0.368, 10.363], [6.044, 9.318, 12.628], [1.141, 4.42, 7.86], [4.697, 5.555, 5.9], [2.131, 2.465, 12.365], [6.605, 2.725, 15.848], [2.021, 5.082, 5.495], [1.091, 3.98, 6.294], [1.124, 7.014, 12.562], [3.895, 0.428, 13.986], [6.965, 6.523, 7.043], [8.957, 9.853, 9.87], [4.629, 4.079, 9.447], [1.055, 6.149, 9.87], [5.476, 10.496, 8.644], [7.968, 6.436, 9.416], [4.266, 1.364, 6.682], [8.49, 2.088, 7.051], [3.159, 6.142, 6.026], [2.283, 10.496, 5.71], [5.234, 0.07, 10.227], [10.52, 4.717, 11.963], [2.109, 2.414, 10.732], [5.45, 4.06, 10.809], [9.384, 10.019, 6.671], [2.674, 8.983, 6.224], [4.204, 9.258, 6.801], [2.622, 1.268, 6.694], [8.585, 3.684, 6.707], [8.774, 4.814, 7.888], [2.877, 6.382, 7.613], [2.946, 1.598, 9.588], [6.706, 0.15, 6.474], [2.934, 7.616, 5.342], [1.292, 8.655, 7.055], [10.185, 9.156, 13.387], [8.154, 0.487, 7.202], [1.854, 2.555, 6.115], [7.936, 8.743, 10.385], [3.242, 4.903, 9.62], [3.007, 1.261, 12.94], [6.227, 1.157, 10.839], [9.471, 7.399, 7.274], [5.352, 2.686, 14.775], [7.084, 4.106, 6.116], [6.613, 6.725, 11.492], [9.09, 10.187, 12.77], [5.654, 8.003, 13.468], [5.288, 0.048, 13.298], [10.009, 3.853, 5.861], [5.543, 4.683, 8.264], [1.406, 7.902, 15.078], [9.388, 6.922, 11.465], [7.949, 7.201, 10.777], [6.007, 2.74, 13.359], [0.368, 7.752, 13.835], [2.164, 1.002, 8.254], [5.891, 6.492, 12.925], [2.068, 5.464, 8.676], [0.586, 2.178, 12.781], [4.095, 2.596, 9.034], [7.64, 9.508, 12.85], [8.352, 6.4, 7.906], [6.032, 5.204, 6.79], [10.206, 9.215, 9.047], [9.55, 3.344, 22.855], [2.044, 10.205, 22.236], [7.497, 8.987, 20.668], [2.2, 3.289, 18.622], [4.649, 7.232, 19.174], [1.389, 6.048, 18.625], [3.487, 8.605, 22.684], [7.004, 5.634, 13.705], [4.265, 6.74, 15.505], [8.884, 8.844, 18.876], [10.128, 8.689, 24.499], [6.161, 3.604, 21.799], [2.075, 1.61, 24.161], [3.256, 1.568, 22.498], [6.093, 10.248, 17.426], [5.271, 5.683, 21.617], [8.196, 5.668, 15.263], [4.304, 3.387, 22.65], [8.861, 1.426, 22.65], [0.904, 10.459, 20.456], [7.541, 3.203, 18.483], [6.985, 4.761, 23.395], [6.252, 10.447, 21.572], [5.027, 1.586, 20.964], [9.941, 7.039, 22.614], [7.387, 7.752, 24.426], [6.112, 6.625, 23.474], [7.751, 0.068, 18.356], [10.055, 10.18, 22.359], [1.679, 3.561, 22.361], [2.156, 8.656, 24.314], [6.987, 2.216, 22.853], [7.163, 7.392, 15.877], [0.801, 6.931, 24.074], [1.898, 6.82, 22.376], [10.332, 1.73, 20.888], [8.662, 4.951, 18.991], [2.58, 5.157, 20.649], [2.067, 5.036, 24.384], [3.939, 1.503, 19.307], [6.608, 5.657, 18.692], [5.203, 1.637, 17.734], [8.86, 1.652, 19.088], [7.814, 4.448, 20.882], [8.894, 5.248, 22.616], [10.012, 3.398, 18.99], [0.938, 3.372, 20.396], [4.616, 3.617, 19.402], [0.93, 6.796, 20.553], [3.198, 5.181, 22.675], [0.687, 3.393, 24.055], [7.802, 1.188, 20.719], [8.557, 8.548, 23.021], [10.07, 1.428, 24.343], [6.541, 7.114, 20.277], [10.349, 5.126, 20.88], [4.703, 8.813, 16.946], [7.554, 10.342, 23.019], [5.855, 3.717, 17.675], [10.091, 5.219, 24.396], [2.377, 8.061, 17.43], [5.571, 8.396, 22.237], [7.622, 6.876, 22.062], [2.471, 10.446, 19.028], [4.116, 6.772, 23.736], [4.482, 10.529, 22.922], [7.153, 0.156, 15.723], [6.813, 8.237, 18.243], [0.552, 6.76, 16.694], [4.939, 10.071, 19.305], [8.894, 3.687, 14.494], [0.862, 10.278, 23.949], [8.192, 1.638, 15.379], [4.413, 5.827, 12.969], [4.309, 5.271, 17.488], [3.116, 9.727, 14.625], [8.242, 3.023, 11.611], [3.306, 5.135, 14.404], [10.622, 8.554, 20.229], [9.397, 5.493, 17.054], [9.915, 8.183, 17.35], [9.835, 6.748, 14.642], [10.128, 0.085, 18.938], [3.11, 4.885, 18.807], [6.392, 2.758, 11.583], [1.877, 5.385, 15.542], [4.439, 3.932, 15.285], [9.584, 3.3, 12.768], [3.236, 8.286, 15.664], [3.484, 8.711, 18.826], [5.855, 6.878, 17.033], [8.654, 6.879, 19.608], [2.358, 1.781, 20.687], [9.22, 1.718, 16.792], [6.577, 5.115, 16.373], [4.398, 1.443, 15.157], [8.994, 1.076, 13.666], [2.795, 8.281, 20.604]]}, "run_times": ["melt and quench of 2 cells with the learned potential PET-MAD, 64 runs (170 atoms): 2,083 to 6,668 s each on 4 vCPUs (AMD EPYC, Intel Xeon).", "r²SCAN relaxation, 128 runs (170 atoms): 102 to 1,479 s each on 16 vCPUs (AMD EPYC, Intel Xeon).", "HSE06 single point, 4 runs (170 atoms): 487 to 857 s each on 16 vCPUs (AMD EPYC, Intel Xeon)."]}